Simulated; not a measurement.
{"material": "amorphous SiO₂/largely crystalline HfO₂ with an oxide layer of 75% Dy and 25% Ti", "family": "dipole layers between amorphous silica and largely crystalline hafnia", "design": {"dopant": "Dy", "codopant": "Ti", "share": 25}, "added_cations_1e14_per_cm2": {"Dy": 5.44, "Ti": 1.81}, "method": "Learned potentials made this structure. NEP89 quenched the two films, and PET-MAD relaxed them, and then, with every mass set to 25 u, melted the middle of the stack at 5000 K, held it at 3200 K for 4.5 ps, cooled it to 1400 K in 9 ps and then to 100 K, and relaxed it. r²SCAN in our DFT code at 500 eV (PAW, Γ point, dipole correction) then relaxed it for up to 12 steps, towards 0.12 eV/Å. Atoms tagged 0 stayed where the potentials put them, and those tagged 2 moved as one body. The undoped stacks' and crystalline oxides' values were calculated beforehand in our DFT code, with the same PAW files. A threshold shift is the vacuum step of a blank, which is the same stack with a layer of HfO₂, less this stack's. The learned potential is poor for open 4f shells, so it melted Y in place of Dy, and only the DFT relaxation tells the two apart. There Dy is trivalent, with its 4f electrons held in the core, so their levels are left out of the gap.", "check_against_measurements": "This method missed its check: for six elements, differences between mean shifts were 0.32 V off, where 0.25 was allowed and predicting no change gives 0.44. That supports a large change's direction, and not its size. The other quantities are unchecked. Measured with Dy alone, in other stacks: about −0.25 V from a 1 nm cap, of which an unknown share reached the interface (Van Elshocht et al., Journal of Vacuum Science and Technology B 27, 209, 2009). Measured with Ti alone, in other stacks: about +0.25 V for 1 nm of its oxide (Maeng et al., Applied Physics Letters 96, 082905, 2010).", "limits": "There is no silicon channel, gate metal or fixed charge, and the layer was put at the interface by hand. The potentials have no explicit long-range electrostatics. PET-MAD's energies favour large dipoles more than r²SCAN's do, so it probably exaggerates differences between layers. The slab's free faces can set its gap. The melt's height is fixed by an assumed volume for each oxide, which the added thickness mostly repeats.", "note": "This is one small glass. Its step scatters from glass to glass by 0.6 to 1.2 V, depending on the layer, so only the mean of many is a prediction. A state's shares are as our DFT code divides it among the atoms, and another division would give other shares.", "caution": "Some of these results are doubtful; see the notes after them.", "zero_of_the_shifts": "The blank only adds HfO₂ to HfO₂, which should shift nothing, yet its vacuum step lies 0.26 ± 0.05 V from that of the stack with no layer, for an unknown cause. So the zero of these shifts is unsure by about that much, and those from the blank were mostly more negative than the measured ones. This layer's mean shift is negative from the blank and positive from the stack with no layer, so the calculation doesn't show which way it moves a threshold.", "threshold_shift_of_all_cells_V": {"mean": -0.188, "standard_error": 0.069, "cells": 127, "mean_from_the_stack_with_no_layer": 0.077}, "r2SCAN": {"vacuum_step_hafnia_less_silica_eV": -1.226, "slab_gap_eV": 3.776, "highest_filled_state_shares": {"O": 0.94, "Si": 0.0, "Hf": 0.03, "Ti": 0.0, "Dy": 0.03}, "lowest_empty_state_shares": {"O": 0.21, "Si": 0.0, "Hf": 0.02, "Ti": 0.75, "Dy": 0.02}, "threshold_shift_V": -0.275, "largest_force_left_eV_per_angstrom": 0.109, "dopants": {"Dy": {"effective_coordination_number": 5.52, "oxygen_bond_angstrom": 2.256, "share_of_its_oxygens_on_Si": 0.31, "share_of_its_oxygens_on_Hf": 0.65}, "Ti": {"effective_coordination_number": 4.1, "oxygen_bond_angstrom": 1.847, "share_of_its_oxygens_on_Si": 0.38, "share_of_its_oxygens_on_Hf": 0.38}}, "Si_O_Si_bridges": 43, "oxygens_on_one_Si": 10, "O_O_bonds": 0}, "structure_from_the_learned_potentials": {"cell_angstrom": [10.5, 10.5, 29.0], "elements": "O Si O O O O Si O O O Si O O O Si O O Si O Si O Si O O O Si O Si Si O Si Si O O O O Si O O O O O Si O O O O O Si Si Si Si O O O O O O O O Si O O Si Si Si O O Si O Si O O Hf O Hf Hf Hf Hf O Hf O Hf Hf O O Hf O Hf O Hf O Hf O O Hf O O O Hf O Hf O O O O O O O O O O Hf O O O O O O O O O O O Hf Hf Hf O Hf O O Hf O O O O Hf O Hf O Hf O O O Ti Dy Dy O O O Dy O O O O O O O Dy O O Dy O Ti Dy", "tags": "010100001001101001000101011101000010001111011110110101011011111010010011112211221221121212112222111112212221122121222111122212211112121112222121111111111111111111111", "positions_angstrom": [[2.121, 7.28, 5.155], [6.913, 8.796, 9.758], [10.264, 1.556, 7.89], [7.89, 4.906, 15.982], [2.691, 8.242, 7.644], [8.355, 8.876, 6.71], [4.831, 10.38, 6.039], [0.05, 10.174, 5.929], [5.132, 4.894, 15.769], [6.27, 8.581, 8.278], [0.687, 0.964, 6.666], [3.132, 0.486, 9.753], [1.335, 2.217, 9.803], [10.127, 7.461, 5.526], [1.645, 0.734, 10.412], [0.096, 8.623, 7.942], [5.405, 4.219, 6.305], [5.486, 6.273, 9.988], [1.073, 3.748, 7.495], [0.381, 2.865, 8.649], [3.674, 9.359, 5.46], [9.462, 3.849, 11.208], [3.021, 3.514, 5.632], [8.456, 9.296, 9.787], [0.8, 4.905, 5.171], [6.543, 4.395, 15.16], [6.66, 4.638, 13.563], [3.075, 1.672, 12.678], [0.868, 6.426, 5.739], [9.193, 1.293, 14.304], [1.425, 3.586, 5.92], [3.498, 0.993, 8.261], [4.831, 1.484, 5.565], [4.603, 10.494, 7.631], [6.949, 0.93, 12.829], [6.742, 6.724, 6.548], [9.913, 8.779, 6.48], [4.023, 2.496, 7.864], [4.554, 1.108, 12.231], [2.915, 3.206, 12.206], [9.193, 10.453, 12.066], [8.388, 5.018, 11.486], [6.857, 8.356, 6.792], [4.157, 7.177, 10.182], [1.895, 0.807, 12.006], [9.808, 3.688, 9.6], [9.786, 8.061, 11.721], [1.055, 6.288, 7.358], [2.694, 7.029, 10.864], [7.06, 5.574, 12.294], [1.317, 7.613, 8.248], [9.653, 9.446, 10.894], [0.813, 2.128, 5.517], [0.481, 10.129, 10.207], [2.126, 0.716, 7.409], [6.081, 9.859, 10.704], [5.412, 9.425, 13.307], [6.137, 9.443, 5.796], [8.847, 2.506, 11.87], [1.518, 7.448, 9.817], [5.762, 10.485, 12.155], [0.359, 4.119, 12.043], [2.597, 7.784, 12.26], [5.452, 5.758, 6.918], [8.584, 1.224, 12.821], [3.242, 7.932, 6.127], [4.287, 6.706, 6.312], [6.784, 7.251, 10.208], [4.372, 2.923, 6.32], [5.309, 5.519, 8.525], [1.945, 4.482, 12.155], [7.302, 7.053, 12.94], [6.116, 1.771, 18.979], [8.006, 6.125, 17.69], [2.598, 3.308, 21.824], [4.348, 4.723, 22.31], [4.724, 6.329, 17.147], [9.661, 3.554, 19.697], [4.348, 9.97, 22.323], [6.102, 5.835, 22.029], [6.203, 8.438, 19.788], [9.597, 3.305, 21.828], [0.848, 4.72, 22.31], [2.849, 8.192, 19.532], [6.208, 5.084, 18.227], [2.598, 0.583, 22.027], [9.68, 8.407, 19.591], [4.347, 8.596, 23.795], [1.07, 0.466, 18.642], [7.844, 3.347, 23.782], [6.026, 8.448, 14.998], [6.528, 7.266, 16.735], [9.599, 2.054, 23.412], [2.597, 8.557, 21.84], [4.344, 3.351, 23.78], [0.849, 9.968, 22.323], [8.722, 2.344, 18.436], [9.627, 4.801, 18.07], [2.802, 1.646, 18.693], [0.908, 5.985, 17.972], [7.99, 0.639, 16.576], [7.85, 4.72, 22.313], [0.847, 6.155, 23.84], [7.976, 9.788, 20.232], [4.348, 0.912, 23.84], [6.095, 3.31, 21.826], [6.095, 8.558, 21.84], [6.769, 2.795, 15.303], [7.857, 4.369, 20.237], [0.848, 0.91, 23.842], [0.851, 3.349, 23.78], [9.696, 7.334, 17.698], [2.598, 7.302, 23.419], [4.233, 4.216, 20.106], [7.853, 6.154, 23.843], [9.598, 0.577, 22.032], [6.1, 0.583, 22.029], [0.869, 4.674, 20.149], [4.266, 1.925, 16.56], [9.683, 9.96, 18.244], [0.812, 9.728, 20.229], [9.599, 5.833, 22.025], [9.596, 8.554, 21.838], [4.348, 6.156, 23.839], [6.082, 3.636, 19.61], [7.846, 9.968, 22.325], [6.098, 2.058, 23.41], [1.992, 5.309, 13.592], [2.396, 3.343, 19.647], [5.332, 9.979, 15.945], [0.615, 2.117, 19.76], [2.599, 2.059, 23.409], [4.362, 9.615, 20.182], [2.597, 5.835, 22.024], [0.94, 7.286, 19.587], [2.008, 4.154, 17.828], [7.796, 0.538, 18.522], [7.848, 0.909, 23.845], [9.6, 7.301, 23.419], [0.848, 8.596, 23.795], [6.1, 7.304, 23.421], [7.857, 7.246, 19.487], [7.843, 8.595, 23.796], [2.544, 9.566, 18.139], [0.412, 5.127, 14.623], [8.832, 2.675, 16.149], [5.28, 1.289, 14.826], [2.467, 5.414, 10.985], [4.743, 7.256, 19.155], [8.073, 8.767, 14.713], [2.256, 7.594, 14.316], [1.059, 6.22, 15.896], [2.798, 6.769, 17.882], [9.566, 6.046, 13.896], [0.277, 3.523, 15.362], [3.056, 1.62, 14.274], [0.208, 8.542, 14.378], [0.681, 1.029, 16.709], [2.236, 2.524, 16.234], [5.786, 5.304, 11.26], [4.223, 7.452, 15.423], [4.502, 0.34, 17.995], [6.339, 9.651, 18.276], [9.148, 7.758, 13.452], [9.659, 9.964, 15.759]]}, "structure_after_r2SCAN": {"cell_angstrom": [10.5, 10.5, 29.0], "elements": "O Si O O O O Si O O O Si O O O Si O O Si O Si O Si O O O Si O Si Si O Si Si O O O O Si O O O O O Si O O O O O Si Si Si Si O O O O O O O O Si O O Si Si Si O O Si O Si O O Hf O Hf Hf Hf Hf O Hf O Hf Hf O O Hf O Hf O Hf O Hf O O Hf O O O Hf O Hf O O O O O O O O O O Hf O O O O O O O O O O O Hf Hf Hf O Hf O O Hf O O O O Hf O Hf O Hf O O O Ti Dy Dy O O O Dy O O O O O O O Dy O O Dy O Ti Dy", "tags": "010100001001101001000101011101000010001111011110110101011011111010010011112211221221121212112222111112212221122121222111122212211112121112222121111111111111111111111", "positions_angstrom": [[2.121, 7.28, 5.155], [6.984, 8.712, 9.72], [10.264, 1.556, 7.89], [7.974, 4.545, 15.814], [2.691, 8.242, 7.644], [8.355, 8.876, 6.71], [4.831, 10.38, 6.039], [0.05, 10.174, 5.929], [5.194, 4.466, 15.678], [6.27, 8.581, 8.278], [0.687, 0.964, 6.666], [3.13, 0.477, 9.742], [1.294, 2.172, 9.816], [10.127, 7.461, 5.526], [1.64, 0.683, 10.404], [0.096, 8.623, 7.942], [5.405, 4.219, 6.305], [5.503, 6.23, 9.996], [1.073, 3.748, 7.495], [0.381, 2.865, 8.649], [3.674, 9.359, 5.46], [9.515, 3.754, 11.191], [3.021, 3.514, 5.632], [8.54, 9.146, 9.732], [0.8, 4.905, 5.171], [6.609, 4.002, 15.05], [6.658, 4.27, 13.455], [3.192, 1.578, 12.565], [0.868, 6.426, 5.739], [9.309, 1.112, 14.211], [1.425, 3.586, 5.92], [3.498, 0.993, 8.261], [4.831, 1.484, 5.565], [4.603, 10.494, 7.631], [7.036, 0.884, 12.713], [6.742, 6.724, 6.548], [9.913, 8.779, 6.48], [4.023, 2.496, 7.864], [4.626, 0.952, 12.104], [3.026, 3.084, 12.004], [9.212, 10.245, 12.042], [8.392, 4.862, 11.506], [6.857, 8.356, 6.792], [4.186, 7.145, 10.203], [1.929, 0.743, 11.994], [9.825, 3.708, 9.578], [9.825, 7.869, 11.657], [1.055, 6.288, 7.358], [2.708, 6.944, 10.833], [7.033, 5.352, 12.305], [1.317, 7.613, 8.248], [9.713, 9.277, 10.861], [0.813, 2.128, 5.517], [0.519, 10.038, 10.208], [2.126, 0.716, 7.409], [6.183, 9.814, 10.608], [5.608, 9.316, 13.21], [6.137, 9.443, 5.796], [9.017, 2.333, 11.774], [1.537, 7.43, 9.812], [5.878, 10.401, 12.059], [0.43, 4.032, 12.014], [2.605, 7.608, 12.27], [5.452, 5.758, 6.918], [8.676, 1.079, 12.74], [3.242, 7.932, 6.127], [4.287, 6.706, 6.312], [6.817, 7.183, 10.203], [4.372, 2.923, 6.32], [5.309, 5.519, 8.525], [2.045, 4.35, 12.022], [7.222, 6.788, 13.056], [6.25, 1.358, 18.808], [8.143, 5.74, 17.526], [2.764, 2.868, 21.649], [4.514, 4.282, 22.134], [4.877, 5.967, 16.975], [9.815, 3.163, 19.529], [4.514, 9.529, 22.148], [6.268, 5.394, 21.854], [6.353, 8.026, 19.612], [9.762, 2.864, 21.653], [1.014, 4.279, 22.134], [2.989, 7.808, 19.352], [6.371, 4.694, 18.072], [2.763, 0.142, 21.852], [9.83, 8.009, 19.407], [4.512, 8.155, 23.62], [1.221, 0.087, 18.47], [8.01, 2.907, 23.607], [6.19, 8.079, 14.786], [6.693, 6.886, 16.548], [9.764, 1.613, 23.236], [2.763, 8.116, 21.664], [4.51, 2.91, 23.605], [1.015, 9.528, 22.148], [8.832, 1.947, 18.33], [9.775, 4.351, 17.841], [2.952, 1.249, 18.548], [1.065, 5.59, 17.828], [8.103, 0.326, 16.42], [8.016, 4.28, 22.138], [1.013, 5.714, 23.665], [8.146, 9.367, 20.056], [4.514, 0.471, 23.665], [6.261, 2.87, 21.65], [6.261, 8.117, 21.665], [6.882, 2.423, 15.222], [8.017, 3.971, 20.069], [1.014, 0.47, 23.666], [1.016, 2.908, 23.605], [9.853, 6.908, 17.577], [2.764, 6.861, 23.244], [4.405, 3.797, 19.938], [8.019, 5.714, 23.668], [9.764, 0.137, 21.857], [6.266, 0.142, 21.854], [1.027, 4.275, 19.968], [4.394, 1.535, 16.456], [9.837, 9.565, 18.035], [0.971, 9.321, 20.044], [9.765, 5.392, 21.85], [9.762, 8.113, 21.663], [4.514, 5.715, 23.664], [6.249, 3.221, 19.436], [8.012, 9.527, 22.15], [6.264, 1.618, 23.235], [2.141, 5.096, 13.487], [2.565, 2.938, 19.49], [5.435, 9.572, 15.805], [0.764, 1.728, 19.581], [2.765, 1.618, 23.234], [4.515, 9.201, 20.013], [2.762, 5.394, 21.849], [1.102, 6.884, 19.433], [2.203, 3.795, 17.688], [7.931, 0.129, 18.345], [8.014, 0.468, 23.67], [9.765, 6.86, 23.244], [1.014, 8.155, 23.62], [6.266, 6.863, 23.246], [7.999, 6.839, 19.32], [8.009, 8.154, 23.621], [2.687, 9.182, 17.956], [0.502, 4.8, 14.448], [8.958, 2.415, 16.085], [5.4, 0.921, 14.729], [2.479, 5.32, 10.847], [4.883, 6.857, 18.981], [8.226, 8.528, 14.622], [2.385, 7.241, 14.321], [1.169, 5.845, 15.753], [2.93, 6.428, 17.671], [9.618, 5.786, 13.858], [0.403, 3.209, 15.199], [3.232, 1.551, 14.153], [0.318, 8.229, 14.298], [0.837, 0.724, 16.561], [2.393, 2.216, 16.116], [5.784, 5.208, 11.228], [4.41, 7.061, 15.244], [4.647, -0.077, 17.836], [6.496, 9.241, 18.108], [9.286, 7.515, 13.422], [9.82, 9.777, 15.584]]}, "notes_on_the_results": {"known_limit": "Where our DFT code holds a lanthanide's 4f shell in the core, it uses pslibrary's PAW files with an added f projector. That projector was set by agreement with VASP, so a repeat in VASP isn't wholly independent. "}, "run_times": ["melt and quench of 2 cells with the learned potential PET-MAD, 64 runs (165 atoms): 1,990 to 5,839 s each on 4 vCPUs (AMD EPYC, Intel Xeon).", "r²SCAN relaxation in our DFT code, 128 runs (165 atoms): 114 to 1,464 s each on 16 vCPUs (AMD EPYC, Intel Xeon).", "HSE06 single point in our DFT code, 4 runs (165 atoms): 517 to 882 s each on 16 vCPUs (AMD EPYC)."]}